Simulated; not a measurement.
{"material": "amorphous AlPrO₃ on GaN", "family": "amorphous insulators on GaN and silicon carbide", "design": {"channel": "GaN", "host": "Al", "guest": "Pr", "share": 0.5, "nitrogen": 0}, "what": "band alignment of amorphous AlPrO₃ on GaN(0001)", "method": "The line-up is the mean of 10 stacks in r²SCAN, and the insulator's edges are the median of 6 vibrating cells in dielectric-dependent PBE0. All were quenched with the learned potential PET-MAD. The channel's edges are HSE06's, with spin–orbit coupling. The code is our DFT code, but for the channel's lattice and spin–orbit shift and the permittivity, which are VASP's. The interfaces are abrupt, with no interlayer. A stack has a gap if r²SCAN gives it over 0.3 eV at its one k-point. The others are averaged in, and the barriers are unsound if they are the majority. The optical permittivity is from r²SCAN in VASP.", "check_against_measurements": {"summary": "Barriers for holes were compared with 18 photoemission values from three groups, mostly of simple oxides on GaN. A change of insulator within one group's values was 0.63 eV off, against 1.03 eV for predicting no change, but among the metal oxides alone it was hardly better than predicting no change. Barriers for electrons failed the same check (1.6 eV off, no better than no change), and oxynitrides, the interface's own dipole and the other properties are unchecked.", "properties": {"barrier for holes": {"bar": "missed, with an error in a change of 0.63 eV, where 0.5 was allowed and predicting no change gives 1.03", "least_change_taken_as_resolved": "0.65 eV"}}, "failed": {"barrier for electrons": "an error in a change of 1.63 eV, against a bar of 0.50 and 1.60 for predicting no change"}}, "known_limit": "Against 12 measured cases on GaN and SiC, ten of this method's conduction edges were within about 0.8 eV, as often high as low. MgO's was about 3 eV too low, and that of an oxide of Al and Ti 1.5 eV too high. So a change in the barrier for electrons between insulators was no better than predicting none. Where our DFT code holds a lanthanide's 4f shell in the core, it uses pslibrary's PAW files with an added f projector. That projector was set by agreement with VASP, so a repeat in VASP isn't wholly independent.", "caveats": ["The learned potential treated Pr as La. DFT has Pr with its 4f shell in the core, so the edges leave out any 4f levels.", "By our own rule, a cell is partly crystallised if its cations' strongest Bragg peak is over half a perfect crystal's. Glassy ones have 0.15 to 0.4 of it, and some lie between.", "The hybrid's gaps of these glasses can miss those of real films by about 2 eV either way. Silica's is 9.9 eV against a measured 8.9 (Afanas'ev and Stesmans, 2000), and MgO's barriers on GaN are 2.3 eV for holes and 0.1 for electrons, against a measured 1.2 and 2.8 (Supardan and colleagues, 2019)."], "against_photoemission": "This very pair wasn't compared. In the check's Al₂O₃ on GaN, the insulator's conduction edge over the channel's valence edge is 0.13 eV above the median of 3 series of measurements (whose values span 0.8 eV), and the barrier for holes is within 0.1 eV of the median of 2 series of measurements (whose values span 0.8 eV). In the check's Al₀.₆₄Ti₀.₃₆O₁.₆₈ on GaN, the insulator's conduction edge over the channel's valence edge is 1.55 eV above one group's measured value, and the barrier for holes is 0.66 eV above one group's measured value. This design may miss by another amount.", "percent_of_stacks_with_a_gap": 100.0, "channel_gap_ev": 3.154, "values": {"electron_barrier_ev": 1.931, "hole_barrier_ev": 0.886, "insulator_gap_ev": 5.971, "density_g_cm3": 4.974, "optical_permittivity": 3.453}, "standard_errors_of_sampling": {"electron_barrier_ev": 0.112, "hole_barrier_ev": 0.112, "insulator_gap_ev": 0.056, "density_g_cm3": 0.028, "optical_permittivity": 0.023}, "partly_crystallised_but_counted_with_the_rest": {"stacks": "0 of 10", "cells_of_the_glass": "0 of 6"}, "definitions": "The barrier for holes is the channel's valence edge less the insulator's, and that for electrons is the insulator's conduction edge less the channel's. By our own rule, the glass's valence edge passes over one filled level for every 20 anions, which in oxides usually puts it 0.2 to 0.7 eV under the highest, and with nitrogen can put it further. Its conduction edge passes over up to as many empty levels that are spread over fewer than ten atoms.", "run_times": ["r²SCAN and HSE06 on the channel's crystal in our DFT code (4 atoms): 11 s on 16 vCPUs (Intel Xeon).", "melt, quench and vibrations of the glass with PET-MAD, 6 runs (105 atoms): 2,364 to 2,852 s each on 4 vCPUs (AMD EPYC).", "r²SCAN relaxation of the glass in our DFT code, 6 runs (105 atoms): 169 to 544 s each on 16 vCPUs (AMD EPYC, Intel Xeon).", "levels of the glass in our DFT code, once with HSE06 and twice with dielectric-dependent PBE0, 6 runs (105 atoms): 219 to 388 s each on 16 vCPUs (AMD EPYC, Intel Xeon).", "melt and quench of the insulator on the channel with PET-MAD, 10 runs (287 atoms): 697 to 2,554 s each on 16 vCPUs (AMD EPYC, Intel Xeon).", "r²SCAN relaxation of the stack in our DFT code, 10 runs (377 atoms): 409 to 869 s each on 16 vCPUs (AMD EPYC)."]}